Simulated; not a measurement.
{"formula": "La8RhIr5", "space_group": "I-4", "property": "Mössbauer parameters", "of": {"nucleus": "193Ir"}, "method": {"name": "r²SCAN", "program": "dft", "known_error": "These runs use's own PAW data, which differ from the ground state's."}, "notes": ["Spin–orbit coupling is left out, which can move the gradients at and beside Ir. In our tests it moved some heavy elements' by next to nothing, and Bi's in Bi₂Se₃ by over half."], "structure": {"cell": {"a": 8.99, "c": 8.991}, "sites": [["La", "8g", 0.0552, 0.3065, 0.9323], ["La", "8g", 0.0581, 0.1947, 0.321], ["Rh", "2a", 0, 0, 0], ["Ir", "2c", 0, 0.5, 0.25], ["Ir", "8g", 0.1267, 0.2498, 0.6272]], "relaxed_in": "r²SCAN", "starting_structure": "a calculated one from the Alexandria database"}, "values": {"sites": {"Ir1": {"isomer_shift_mm_per_s": 2.95, "quadrupole_splitting_mm_per_s": -3.83, "Vzz_1e21_V_per_m2": -24.8, "asymmetry": 0, "Vzz_axis": "along c"}, "Ir2": {"isomer_shift_mm_per_s": 2.95, "quadrupole_splitting_mm_per_s": -3.86, "Vzz_1e21_V_per_m2": -25.1, "asymmetry": 0.01, "Vzz_axis": "at right angles to c"}}, "mean_isomer_shift_mm_per_s": 2.95}, "ground_state": {"method": "r²SCAN", "program": "dft", "energy_above_hull_meV_per_atom": 3, "magnetic_order": "none"}, "notes_on_the_results": {"notes": ["The parameters are for atoms at rest. Velocities are for the γ ray of 73 keV. The splitting has the sign of eQVzz, for the ground level's tabulated quadrupole moment Q of +751 mb (Stone, IAEA, INDC(NDS)-0833, 2021). A site's number counts its element's sites in the structure's order.", "By Löwdin's projections in the DFT code, Ir1's d orbitals hold 8.18 electrons, and dxy + dx²−y² − (dxz + dyz)/2 − dz² is −0.05, with z along the axis of Vzz; Ir2's d orbitals hold 8.19 electrons, and dxy + dx²−y² − (dxz + dyz)/2 − dz² is −0.06, with z along the axis of Vzz. These counts move charge from anions to cations, so they compare only between sites with like neighbours, and to about 0.03 electron. A positive imbalance makes Vzz more positive, but uneven p orbitals, which aren't counted, often outweigh it.", "The isomer shift is against Ir metal, from the density at the nucleus by a straight line that is fitted to the measured shifts of 7 sites. So few sites make the known error itself unsure, and five of them are complex ions, which we calculated in salts of our own choice."]}, "run_times": {"this_property": ["r²SCAN single point with electric field gradients (14 atoms, 500 k-points): 4.0 min on 4 vCPUs (Intel Xeon).", "r²SCAN single point with electric field gradients on a coarser k-mesh as a check (14 atoms, 256 k-points): 2.8 min on 4 vCPUs (Intel Xeon).", "r²SCAN single point (14 atoms, 256 k-points): 27 s on 16 vCPUs (AMD EPYC).", "Together these used 35 vCPU-minutes."]}}